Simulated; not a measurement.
{"formula": "NaMnBO3", "space_group": "C2/c", "property": "orbital make-up of the electronic states", "method": {"name": "r²SCAN+U (U = 1.7 eV on Mn), with Löwdin's projections of the states", "program": "our DFT code", "known_error": "In our tests on eleven compounds of Cr to Ni, VASP's U, which acts on other orbitals than our DFT code's, gave the d states 1 to 9 points more of the valence edge, in one made the lowest empty state another band's, and moved the d states' centre up by up to 0.4 eV and the anion's p down by up to 0.6 in the five where those were compared, while another choice of orbitals often changes a share by 10 to 60% of itself."}, "notes": ["Our DFT code projects the states on free atoms' orbitals, made orthogonal by Löwdin's method, and our own script averages over energy, so counts and shares are approximate.", "A shell's centre is the mean energy of the middle 80% of its filled states, over all its element's atoms, and its marks are the means around their 10% and 90% points. Its count includes its share of the bonds, so a formally empty shell has one too.", "What a shell has below the lowest energy that is counted, as in the 2s bands of N, O and F, is left out, so its count can be short.", "Energies are from the valence-band top, and states are counted down to −12 eV. A shell may have gaps between its marks, so its centre is a mean and needn't be a level. Weight in a distant band can pull a mark far out, and the centre too.", "The U lowers the filled states of the shell that it acts on and raises the empty ones, so these figures depend on its size.", "The shares of the highest filled and the lowest empty state are means over any states that are degenerate with them. Those within 0.3 eV can differ, since a flatter band nearby can outweigh that state.", "The remaining notes are on the crystal's structure and ground state.", "In our tests on oxides of divalent Mn or Ni, the gap in r²SCAN with a U was mostly too narrow, by up to 1.8 eV.", "r²SCAN+U can choose the wrong magnetic order, or give one to a crystal that really has none."], "caution": "Some of these results are doubtful; see the notes after them.", "values": {"filled_shells": {"Mn 3d": {"electrons_per_atom": 5.2, "centre_eV": -2.23, "lower_mark_eV": -5.0, "upper_mark_eV": -0.3}, "B 2p": {"electrons_per_atom": 1.1, "centre_eV": -5.46, "lower_mark_eV": -6.4, "upper_mark_eV": -3.1}, "O 2p": {"electrons_per_atom": 5.1, "centre_eV": -3.74, "lower_mark_eV": -6.8, "upper_mark_eV": -1.1}}, "shares_within_0.3_eV_of_the_valence_band_top_percent": {"Mn 3d": 53, "O 2p": 41, "B 2p": 1, "the rest": 5}, "shares_within_0.3_eV_of_the_conduction_band_bottom_percent": {"Mn 3d": 7, "O 2p": 2, "the rest": 90}, "shares_of_the_highest_filled_state_percent": {"Mn 3d": 48, "O 2p": 47, "the rest": 4}, "shares_of_the_lowest_empty_state_percent": {"Mn 3d": 6, "the rest": 94}}, "structure": {"cell": {"a": 5.081, "b": 8.997, "c": 5.775, "beta": 101.53}, "sites": [["Na", "4e", 0, 0.3351, 0.25], ["Mn", "4a", 0, 0, 0], ["B", "4e", 0, 0.6694, 0.25], ["O", "4e", 0, 0.8228, 0.25], ["O", "8f", 0.214, 0.406, 0.6933]], "relaxed_in": "r²SCAN+U (U = 1.7 eV on Mn)", "starting_structure": "a calculated one from the Materials Project"}, "ground_state": {"method": "r²SCAN+U", "program": "our DFT code", "energy_above_hull_meV_per_atom": 16, "magnetic_order": "antiferromagnetic"}, "notes_on_the_results": {"notes": ["The rest of the states lies in shells that aren't named, such as most elements' outer s, or in no orbital, as between the atoms. At the conduction-band bottom it is so large that the named shells are a poor description. Most metals' empty p shells aren't projected on, so their neighbours' counts and shares take in part of that weight."]}, "run_times": {"this_property": ["Our DFT code, r²SCAN+U single point with density of states (24 atoms, 75 k-points, 770-point k-mesh for the density of states, spin-polarised): 89 s on 16 vCPUs (Intel Xeon)."]}}